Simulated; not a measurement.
{"formula": "KCaF3", "space_group": "Pnma", "property": "lattice thermal conductivity", "of": {"temperature_K": 300}, "method": {"name": "the phonons' Boltzmann equation with three-phonon, four-phonon and isotope scattering, and wave-like tunnelling between branches, on forces from r²SCAN", "program": "The DFT code, phono3py 4.13 and FourPhonon 1.3, with our own scripts for the force constants", "known_error": "In our tests near 300 K, some in PBEsol, crystals that were too anharmonic for this method or had imaginary modes came out at 0.3 to 4 times the measured value."}, "notes": ["The crystal is taken as perfectly ordered, and any mixing of its elements on one kind of site, as in a solid solution, would usually lower the conductivity, and greatly if their masses differ widely.", "An element's sites are numbered in the order in which the structure lists them.", "Wavevectors q are in the reciprocal axes of the conventional cell.", "The remaining notes are on the crystal's structure and ground state.", "The gap of a halide in r²SCAN is typically 25 to 35% too narrow, by our tests."], "caution": "Some of these results are doubtful; see the notes after them.", "values": {"conductivity_W_per_m_K": null}, "structure": {"cell": {"a": 6.227, "b": 8.693, "c": 6.114}, "sites": [["K", "4c", 0.0423, 0.25, 0.489], ["Ca", "4a", 0, 0, 0], ["F", "4c", 0.4718, 0.25, 0.5835], ["F", "8d", 0.2098, 0.5445, 0.7083]], "relaxed_in": "r²SCAN", "starting_structure": "a calculated one from the Materials Project"}, "ground_state": {"method": "r²SCAN", "program": "dft", "energy_above_hull_meV_per_atom": 1, "magnetic_order": "none"}, "notes_on_the_results": {"notes": ["The conductivity isn't settled, since at 300 K the calculated widths of its phonons are on average 11.8% of their frequencies, and we trust this perturbation theory only up to 8%. Without four-phonon scattering, whose calculated rates are unsure once they are so high, the mean width would be 4.9%. The fitted force constants give no imaginary phonon.", "The solution itself came to 1.51 W/(m K), as a mean over directions. That and the figures below may be far off, and count as no values. In our tests, crystals that were too anharmonic mostly came out at 0.4 to 0.9 times their measured conductivities, but CuI at 4 times. The force constants were fitted to the forces in 70 randomly displaced supercells, with Born charges found by perturbation theory with r²SCAN.", "By direction, the solution came to 1.44 W/(m K) along a, 1.53 along b and 1.57 along c.", "The heat capacity is 2.26 MJ/(m³ K). In displacements as large as classical thermal motion's, the cubic forces are 24% of the harmonic ones. The strongest bonds set that figure, which says little of a loosely held atom. Over all the modes, most of which carry little heat, the phonons' widths are on average 11.8% of their frequencies, and would be 4.9% without four-phonon scattering. Four-phonon collisions make 25% of the scattering of those that carry the heat.", "Half of the heat is carried by phonons below 183 cm⁻¹, and nine tenths below 324, in a spectrum that reaches 484. Half is carried by free paths of over 1.5 nm, in modes that hold 4.7% of the heat capacity. Half is carried by phonons that are faster than 2.6 km/s, and half by those that live longer than 0.48 ps. These medians follow whichever modes still carry the heat, so more scattering can raise them.", "By frequency, in steps of 50 cm⁻¹ from zero, the shares of the heat are 26, 9, 8, 8, 12, 18, 13 and 3%, with 3% above 400. By branch, counted from the lowest at each wavevector, the first 6 carry 14, 11, 7, 0, 0 and 0%, and the other 54 together 67%.", "These are the 8 modes with the largest shares of the heat on this mesh of 315 wavevectors, each with its number of equivalent wavevectors, its frequency, speed and lifetime, and their joint share: branch 1 at q = (0, 0, 1/9), ×2, 16 cm⁻¹, 2.6 km/s, 18 ps, 1.7%; branch 1 at q = (1/7, 0, 0), ×2, 22 cm⁻¹, 2.9 km/s, 11 ps, 1.6%; branch 3 at q = (0, 0, 1/9), ×2, 32 cm⁻¹, 5.0 km/s, 4.6 ps, 1.6%; branch 1 at q = (1/7, 1/5, 1/9), ×8, 32 cm⁻¹, 2.5 km/s, 4.6 ps, 1.6%; branch 1 at q = (1/7, 0, 1/9), ×4, 25 cm⁻¹, 2.5 km/s, 8.1 ps, 1.5%; branch 2 at q = (0, 1/5, 0), ×2, 22 cm⁻¹, 2.9 km/s, 9.4 ps, 1.4%; branch 1 at q = (0, 1/5, 0), ×2, 20 cm⁻¹, 2.6 km/s, 10 ps, 1.3%; branch 3 at q = (1/7, 0, 0), ×2, 42 cm⁻¹, 5.2 km/s, 2.5 ps, 1.2%. The modes nearest Γ also stand for the longer waves that the mesh misses, so their shares, and those of the lowest frequencies, depend on the mesh. The four-phonon rates are sampled at random, so the lifetime and share of a mode that is scattered mostly that way can be far off.", "It would be 29% higher without four-phonon scattering, 1% higher with one isotope of each element, and 1% lower by relaxation times, which treat every collision as resisting the flow. Tunnelling between modes gives 44% of it, or 0.66 W/(m K), which is left out of the shares of the heat above. Our own correction for the longest sound waves, which phono3py's mesh samples poorly, gives 5% of the conductivity. In grains of 100 nm, whose walls scatter every phonon, it is 1.47 W/(m K), or 97% as much. That includes 0.66 W/(m K) of tunnelling, which was calculated again with the walls' scattering added to the modes' widths. Of the heat in those grains, tunnelling aside, half is carried below 203 cm⁻¹ and nine tenths below 325, and the lowest three branches carry 28%. With tunnelling, the conductivity within such a grain is 1.39 W/(m K) along a, 1.49 along b and 1.52 along c. Tunnelling isn't calculated again for the mean values without four-phonon scattering and with one isotope of each element, but is held at 0.66 W/(m K).", "By the fitted force constants, the lowest optical mode at Γ is 63 cm⁻¹, with 89% of its kinetic energy on F (81% on F2) and 11% on K; and the lowest mode of the waves that double the cell, at q = (0, 1/2, 0), is 47 cm⁻¹, moving the atoms mostly along c, with 45% of its kinetic energy on F (36% on F2), 28% on K and 26% on Ca. A mode can be low because its atoms are heavy, so these shares needn't show which atom is held most loosely.", "At 300 K its phonons are strongly damped. Heat then also shifts their frequencies, which is left out, and can change the value by a third or more.", "A separate calculation of its harmonic spectrum, by frozen waves, found no imaginary mode at its own wavevectors.", "The remaining notes are on the crystal's structure and ground state.", "The crystal's relaxation began in space group P2_1/m with 20 atoms in the primitive cell, and ended within 0.03 Å of the higher symmetry of space group Pnma.", "Learned potentials relaxed some other structures of this formula and put them higher, and DFT didn't calculate them, so one may still be lower."]}, "run_times": {"this_property": ["Drawing of randomly displaced supercells: 2 s on 4 vCPUs (AMD EPYC).", "r²SCAN single point, 52 runs: from 8 s (100 atoms, 2 k-points) to 23 s (100 atoms, 6 k-points) on 16 vCPUs (AMD EPYC), summing to 11 min.", "r²SCAN single point, 22 runs: from 15 s to 25 s (both of those: 60 atoms, 4 k-points) on 4 vCPUs (AMD EPYC), summing to 7.5 min.", "r²SCAN DFPT permittivity and Born charges with their ground state (20 atoms, 36 k-points, further k-points of its own for the field's response): 17 s on 16 vCPUs (AMD EPYC).", "phono3py and FourPhonon, phonon Boltzmann transport with three-phonon scattering and randomly sampled four-phonon processes, after a fit of force constants to given forces (20 atoms, 315 three-phonon q-points): 3.6 min on 16 vCPUs (AMD EPYC).", "Together these used 4.5 vCPU-hours."]}}